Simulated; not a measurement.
{"formula": "ThCu2In", "space_group": "P6_3/mmc", "property": "orbital make-up of the electronic states", "method": {"name": "r²SCAN, with Löwdin's projections of the states", "program": "our DFT code", "known_error": "In our tests on 61 crystals, our DFT code and VASP agreed within 0.05 eV on a centre and 1 point on a share nine times in ten, but another choice of orbitals often changes a share by 10 to 60% of itself, and typically moves a centre by 0.1 eV, or by 0.3 for an early metal's d and 0.7 for a metal's p."}, "notes": ["Our DFT code projects the states on free atoms' orbitals, made orthogonal by Löwdin's method, and our own script averages over energy, so counts and shares are approximate.", "A shell's centre is the mean energy of the middle 80% of its filled states, over all its element's atoms, and its marks are the means around their 10% and 90% points. Its count includes its share of the bonds, so a formally empty shell has one too.", "Energies are from the Fermi level, and states are counted down to −12 eV, or −17 for Th 6d, In 5s and In 5p. A shell may have gaps between its marks, so its centre is a mean and needn't be a level. Weight in a distant band can pull a mark far out, and the centre too.", "Densities of states are of both spins, and are converged to about 5%, except beside narrow peaks and in dips. Those at the Fermi level are averaged over about 0.1 eV, so beside a steep edge they take in its tail.", "The rest of the states lies in shells that aren't named, such as most elements' outer s, or in no orbital, as between the atoms. Most metals' empty p shells aren't projected on, so their neighbours' counts and shares take in part of that weight.", "The d shell of Th is wide enough to take in part of the neighbours' states, so its weight in the filled states and at the Fermi level can be too high.", "The f shell of Th is empty in the free atom, so its count is mixed in from other states, and its weight in the filled states and at the Fermi level depends much on the projection.", "These states are calculated without spin–orbit coupling, which would split In 5p, Th 5f and Th 6d."], "caution": "The crystal's structure or ground state is in some doubt; see the notes after the results.", "structure": {"cell": {"a": 4.62, "c": 8.62}, "sites": [["Th", "2c", "1/3", "2/3", 0.25], ["Cu", "4f", "1/3", "2/3", 0.5979], ["In", "2a", 0, 0, 0]], "relaxed_in": "r²SCAN", "starting_structure": "a calculated one from the Open Quantum Materials Database"}, "values": {"filled_shells": {"Th 6d": {"electrons_per_atom": 3.2, "centre_eV": -2.4, "lower_mark_eV": -5.5, "upper_mark_eV": -0.4}, "Th 5f": {"electrons_per_atom": 0.5, "centre_eV": -1.9, "lower_mark_eV": -4.0, "upper_mark_eV": -0.2}, "Cu 3d": {"electrons_per_atom": 9.7, "centre_eV": -3.25, "lower_mark_eV": -4.0, "upper_mark_eV": -2.5}, "In 5s": {"electrons_per_atom": 1.2, "centre_eV": -5.9, "lower_mark_eV": -7.4, "upper_mark_eV": -2.2}, "In 5p": {"electrons_per_atom": 2.4, "centre_eV": -2.32, "lower_mark_eV": -5.0, "upper_mark_eV": -0.4}}, "states_at_the_fermi_level_per_eV_per_atom": 0.58, "mean_states_per_eV_per_atom_in_ranges_from_the_fermi_level": {"−1.5 to 0 eV": 0.58, "−0.3 to 0 eV": 0.51, "0 to 0.3 eV": 0.45, "0 to 1.5 eV": 0.45}, "shares_at_the_fermi_level_percent": {"Th 6d": 36, "In 5p": 32, "Th 5f": 11, "Cu 3d": 10, "In 5s": 1, "the rest": 10}, "states_at_the_fermi_level_per_eV_per_atom_of_its_element": {"Th 6d": 0.83, "Th 5f": 0.26, "Cu 3d": 0.11, "In 5s": 0.016, "In 5p": 0.75}}, "ground_state": {"method": "r²SCAN", "program": "our DFT code", "energy_above_hull_meV_per_atom": 12, "magnetic_order": "none"}, "notes_on_the_results": {"notes": ["Within 1.5 eV of the Fermi level the density of states, per eV and atom and averaged over about 0.1 eV, is highest (0.93) at the upper end of that range. Within 1.5 eV of the Fermi level it is lowest (0.17) at +0.65 eV.", "The remaining notes are on the crystal's structure and ground state.", "Learned potentials relaxed some other structures of this formula and put them higher, and DFT didn't calculate them, so one may still be lower."]}, "run_times": {"this_property": ["Our DFT code, r²SCAN single point with density of states (8 atoms, 324 k-points, 2,048-point k-mesh for the density of states): 75 s on 4 vCPUs (Intel Xeon)."]}}